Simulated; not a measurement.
{"formula": "RbCd2F6", "space_group": "P-31m", "property": "relaxed structure and formation energy", "method": {"name": "r²SCAN", "program": "dft", "known_error": "On oxides and halides in our tests, it missed measured formation enthalpies by 0.07 eV per atom and volumes by 1% on average. Its competing phases and elements may have used any of our builds. Put on one zero, their energies agreed within 0.13 meV per atom in nine of ten, but about one magnetic run in fifty ended in another state."}, "notes": ["A learned potential took the relaxation's first steps, and DFT finished it. No distortion of lower symmetry was looked for, except any that an order of spins or orbitals brings, so the crystal may be unstable against one.", "The hull is built from a list of measured and predicted phases of these elements, in the same method. Most of those were relaxed by a learned potential and then loosely by DFT, which in a few left the potential's cell as it was.", "The states at the Fermi level are averaged over about 0.1 eV.", "The formation energy is relative to bcc Rb, hcp Cd and F₂ molecules.", "Our list of phases has no other structure of this formula, so none was compared.", "r²SCAN can give a metal moments that are too large, or that the real one lacks, and can choose the wrong order."], "caution": "Some of these results are doubtful; see the notes after them.", "structure": {"cell": {"a": 5.887, "c": 5.829}, "sites": [["Rb", "1a", 0, 0, 0], ["Cd", "2d", "1/3", "2/3", 0.5], ["F", "6k", 0.381, 0, 0.2996]], "relaxed_in": "r²SCAN", "before_relaxation": {"source": "a calculated one from the Alexandria database", "space_group": "P-31m", "cell": {"a": 5.996, "c": 5.907}, "sites": [["Rb", "1a", 0, 0, 0], ["Cd", "2d", "1/3", "2/3", 0.5], ["F", "6k", 0.3794, 0, 0.2989]]}}, "values": {"formation_energy_eV_per_atom": -2.256, "energy_above_hull_meV_per_atom": 92, "cohesive_energy_eV_per_atom": 3.16, "band_gap_eV": 0.0, "states_at_fermi_level_per_eV_per_atom": 0.5, "unenhanced_sommerfeld_coefficient_mJ_per_K2_per_mol_of_atoms": 1.17, "density_g_per_cm3": 4.03, "volume_Å3_per_atom": 19.44, "magnetic_order": "ferromagnetic", "kind_of_order_is_decided_in_this_method": false, "net_moment_μB_per_formula_unit": 1.0, "dimensions_of_bonding": 3, "is_polar": false, "nearest_neighbours_Å": {"Cd–F": 2.18, "Rb–F": 2.84}, "neighbours": {"Rb": "6 F at 2.84 Å [RbF₆ octahedron, angles 86 to 94°]", "Cd": "6 F at 2.18 Å [CdF₆ octahedron, angles 77 to 96°]", "F": "2 Cd at 2.18 Å (103° apart) and 1 Rb at 2.84 Å"}, "shortest_distances_of_other_pairs_Å": {"Cd–Cd": 3.4}, "lowest_mixture_of_other_formulas": [{"formula": "CdF2", "space_group": "Fm-3m", "share_of_atoms": 0.5, "formation_energy_eV_per_atom": -2.495, "structure_is_from": "the Materials Project"}, {"formula": "RbCdF3", "space_group": "Pm-3m", "share_of_atoms": 0.278, "formation_energy_eV_per_atom": -2.712, "structure_is_from": "the Materials Project"}, {"formula": "RbF3", "space_group": "R-3m", "share_of_atoms": 0.222, "formation_energy_eV_per_atom": -1.562, "structure_is_from": "our own calculations"}], "energy_above_that_mixture_meV_per_atom": 92}, "notes_on_the_results": {"notes": ["Through its 6 F, Cd shares edges with 3 Cd. That count leaves out Rb.", "The magnetic order is undecided, since a rougher run with opposed spins, which are slight within the atomic spheres, ended near or below parallel spins and wasn't followed up.", "The crystal's carriers and moments are those of holes in its anions' p bands. A functional without exact exchange spreads such holes too far, and so can a hybrid on the same symmetric structure. A real crystal would probably trap them, on single anions or in bonds between two, and not be a magnetic metal."]}, "run_times": {"relaxation_and_ground_state": ["The learned potential PET-MAD, first guess at the structure, which DFT may not use (9 atoms): 11 s on 4 vCPUs (AMD EPYC).", "r²SCAN single point, 11 runs: from 10 s (9 atoms, 5×5×5 k-mesh, light settings) to 23 s (9 atoms, 9×9×9 k-mesh) on 4 vCPUs (Intel Xeon), summing to 2.7 min.", "r²SCAN single point, 3 runs (spin-polarised): from 11 s (9 atoms, 9×9×9 k-mesh) to 17 s (18 atoms, 96 k-points, light settings) on 16 vCPUs (Intel Xeon), summing to 39 s.", "r²SCAN relaxation (9 atoms, 7×7×7 k-mesh, spin-polarised, 6 steps): 24 s on 16 vCPUs (Intel Xeon).", "r²SCAN single point with band energies, 2 runs (9 atoms, 9×9×9 k-mesh, spin-polarised): 15 s (bands at 164 k-points) and 17 s (bands at 15 k-points) on 16 vCPUs (Intel Xeon).", "Together these used 37 vCPU-minutes."]}}